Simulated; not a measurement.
{"formula": "Ca3Ge2P4", "space_group": "P2_1/c", "property": "surface energy and band edges", "of": {"face": "(0 1 0)", "termination": "Ca2P, with P at 0.11 Å beneath it as cut"}, "method": {"name": "r²SCAN on a slab, with HSE06 for the band edges that are marked so", "program": "dft", "known_error": "In our tests on ten faces, ionisation energies were on average 0.4 eV off in HSE06 and 0.8 in r²SCAN, and up to 1.1 and 1.7 too low (MgO), and seven faces' affinities 0.3 and 0.4 eV off on average, and up to 0.9 and 1.2; the surface energy is untested."}, "notes": ["The cut breaks 17.1 Ca–P (2.92 to 2.94 Å) bonds per nm², for the two new faces together.", "The slab is bare and stoichiometric. A learned potential (PET-OMat) chose its cut and starting positions, from which r²SCAN relaxed it, with its middle held. A reconstruction may have been missed."], "values": {"surface_energy_J_per_m2": 0.93, "ionisation_energy_eV": 4.42, "electron_affinity_eV": 3.42, "ionisation_energy_hse06_eV": 4.64, "electron_affinity_hse06_eV": 3.27, "gap_at_face_eV": 1.0, "tensile_surface_stress_averaged_over_directions_N_per_m": 0.7, "outer_atoms_move_out_from_slab_middle_A": {"Ca": {"least": -0.33, "greatest": -0.22}, "P": 0.07}}, "structure": {"cell": {"a": 7.127, "b": 17.474, "c": 7.056, "beta": 111.73}, "sites": [["Ca", "4e", 0.2157, 0.1831, 0.0117], ["Ca", "4e", 0.2571, 0.0607, 0.5115], ["Ca", "4e", 0.2622, 0.5596, 0.5043], ["Ge", "4e", 0.2092, 0.6259, 0.0303], ["Ge", "4e", 0.3187, 0.742, 0.9158], ["P", "4e", 0.0049, 0.5592, 0.7502], ["P", "4e", 0.0367, 0.6852, 0.224], ["P", "4e", 0.4905, 0.1974, 0.7731], ["P", "4e", 0.4998, 0.5661, 0.2448]], "relaxed_in": "r²SCAN", "starting_structure": "a measured one from the Crystallography Open Database", "slab": {"atoms": 72, "thickness_A": 34.9, "surface_cell": {"a": 7.06, "b": 7.13, "gamma": 111.7}}}, "ground_state": {"method": "r²SCAN", "program": "dft", "energy_above_hull_meV_per_atom": 0, "magnetic_order": "none"}, "notes_on_the_results": {"notes": ["The remaining notes are on the crystal's structure and ground state.", "At its size, the gap in r²SCAN is typically 20 to 40% too narrow, by our tests, and can be under half the real one."]}, "run_times": {"this_property": ["The learned potential PET-OMat, first guess at the structure, which DFT may not use (36 atoms): 18 s on 4 vCPUs (AMD EPYC).", "The learned potential PET-OMat, screening and relaxations of candidate slabs, 4 runs: from 59 s (at most 128 atoms, 1 face) to 7.8 min (at most 128 atoms, 13 faces) on 16 vCPUs, summing to 12 min.", "r²SCAN relaxation in a fixed cell, 6 runs (cell with vacuum): from 12 s (36 atoms, 9 k-points, 4 steps) to 3.5 min (108 atoms, 8 k-points, 6 steps) on 16 vCPUs, summing to 6.4 min.", "r²SCAN single point, 11 runs: from 10 s (72 atoms, 2 k-points, cell with vacuum) to 1.9 min (108 atoms, 8 k-points, cell with vacuum) on 16 vCPUs, summing to 7.4 min.", "r²SCAN single point (36 atoms, 4 k-points, cell with vacuum): 33 s on 4 vCPUs (Intel Xeon).", "r²SCAN single point with band energies, 4 runs: from 7 s (36 atoms, 20 k-points, bands at 1 k-point) to 3.6 min (108 atoms, 6 k-points, bands at 17 k-points, cell with vacuum) on 16 vCPUs, summing to 7.6 min.", "r²SCAN single point with band energies (36 atoms, 10 k-points, bands at 1 k-point): 33 s on 4 vCPUs (Intel Xeon).", "HSE06 single point (36 atoms, 12 k-points): 29 s on 32 vCPUs (Intel Xeon).", "HSE06 single point, 3 runs (cell with vacuum): from 51 s (36 atoms, 4 k-points) to 6.2 min (72 atoms, 3 k-points) on 16 vCPUs, summing to 8.2 min.", "Together these used 12 vCPU-hours.", "These runs were for 3 cuts of its faces together."]}}